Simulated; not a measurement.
{"formula": "Ca2PbHfO6", "space_group": "P2_1/c", "property": "effective masses", "method": {"name": "r²SCAN without spin–orbit coupling or phonons, as the bare bands' conductivity masses, averaged over each edge's carriers at 300 K", "program": "The DFT code and BoltzTraP2 26.3.1", "known_error": "We have no test on bands as narrow as its holes', whose masses depend strongly on the functional, and whose real carriers often hop as small polarons, while in our tests the electrons' masses of 12 semiconductors were 8% off HSE06's."}, "notes": ["A carrier's mass is the harmonic mean over directions.", "The distance to the next band is the least at one k-point, among the states within 0.1 eV of the edge.", "Coordinates of k are in the reciprocal axes of the conventional cell.", "The remaining notes are on the crystal's structure and ground state.", "The gap in r²SCAN is typically 20 to 30% too narrow, by our tests."], "structure": {"cell": {"a": 5.601, "b": 5.817, "c": 9.803, "beta": 124.64}, "sites": [["Ca", "4e", 0.2325, 0.0555, 0.7476], ["Pb", "2a", 0, 0, 0], ["Hf", "2d", 0.5, 0, 0.5], ["O", "4e", 0.1423, 0.1918, 0.4429], ["O", "4e", 0.2479, 0.7047, 0.4364], ["O", "4e", 0.3706, 0.0481, 0.256]], "relaxed_in": "r²SCAN", "starting_structure": "a calculated one from the Alexandria database"}, "values": {"electron_mass_mₑ": 0.6, "electron_masses_by_direction_mₑ": {"along b": 0.54, "at 14° from the normal to the ab plane": 0.55, "at 14° from a": 0.76}, "electron_density_of_states_mass_mₑ": 0.6, "effective_density_of_conduction_states_at_300_K_per_cm3": 1.2e+19, "conduction_bottom_at": "Γ", "distance_to_the_next_conduction_band_eV": 0.25, "hole_mass_mₑ": 4.0, "hole_masses_by_direction_mₑ": {"along b": 3.0, "at 12° from the normal to the bc plane": 3.8, "at 12° from c": 6.1}, "hole_density_of_states_mass_mₑ": 7.3, "effective_density_of_valence_states_at_300_K_per_cm3": 5e+20, "valence_top_at": "zone-boundary point k = (0.5, 0, 0)", "distance_to_the_next_valence_band_eV": 0.0}, "ground_state": {"method": "r²SCAN", "program": "dft", "energy_above_hull_meV_per_atom": 15, "magnetic_order": "none"}, "run_times": {"this_property": ["r²SCAN single point with band energies, 5 runs (20 atoms, 36 k-points): from 19 s (bands at 295 k-points) to 73 s (bands at 320 k-points) on 16 vCPUs (Intel Xeon), summing to 2.9 min.", "r²SCAN single point with band energies (20 atoms, 36 k-points, bands at 23 k-points): 21 s on 4 vCPUs (Intel Xeon).", "BoltzTraP2, band interpolation and Boltzmann transport (20 atoms, 12 bands, 598 irreducible k-points): 30 s on 4 vCPUs (AMD EPYC).", "Together these used 50 vCPU-minutes."]}}